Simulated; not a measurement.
{"formula": "CaPdSeO6", "space_group": "P312", "property": "Seebeck coefficient against doping and temperature", "of": {"carriers": "holes"}, "method": {"name": "Boltzmann equation at a constant relaxation time, on r²SCAN's bands with spin–orbit coupling", "program": "The DFT code and BoltzTraP2 26.3.1", "known_error": "In our only tests with gaps over 1 eV in r²SCAN, on three oxides and TiCoSb, whose gaps reach 2.2 eV, it fell short of all 14 measured coefficients, typically by a third."}, "notes": ["BoltzTraP2 interpolated the bands from 65 k-points that symmetry leaves distinct, and misses further points near the edges by about 1 meV.", "Each mass is that of one parabolic band with as many holes and the same conductivity or Seebeck coefficient.", "The values without an axis are for grains of all orientations side by side.", "While one sign of carrier conducts, the coefficient depends on how the relaxation time changes with energy, and not on its length. The second set of values has scattering in proportion to the density of states, which in doped crystals missed measurements by more, nearly always falling short, and sometimes had the wrong sign.", "Doping only moves the Fermi level in the static crystal's bands, which is crude at 10²¹ per cm³. Phonon drag and polarons are left out, and whether the crystal can be so doped or so heated isn't calculated.", "The remaining notes are on the crystal's structure and ground state.", "In our tests on compounds of Rh, Ir, Pd, Pt or Au with oxygen or a halogen, the gap in r²SCAN was typically 30 to 50% narrower than HSE06's, which may itself be too wide."], "caution": "Some of these results are doubtful; see the notes after them.", "structure": {"cell": {"a": 4.998, "c": 5.026}, "sites": [["Ca", "1a", 0, 0, 0], ["Pd", "1d", "1/3", "2/3", 0.5], ["Se", "1f", "2/3", "1/3", 0.5], ["O", "6l", 0.3812, 0.0272, 0.7058]], "relaxed_in": "r²SCAN", "starting_structure": "a calculated one from the Alexandria database"}, "values": {"net_doping_per_cm3": [1e+18, 1e+19, 1e+20, 1e+21], "seebeck_coefficient_microvolt_per_K": {"300 K": [705, 507, 313, 148], "600 K": [807, 609, 411, 220], "900 K": [849, 651, 453, 256]}, "seebeck_coefficient_with_scattering_by_density_of_states_microvolt_per_K": {"300 K": [620, 422, 229, 71], "600 K": [730, 532, 335, 152], "900 K": [792, 594, 396, 205]}, "seebeck_coefficient_by_axis_microvolt_per_K": {"a": {"300 K": [698, 501, 307, 144], "600 K": [811, 613, 415, 227], "900 K": [857, 659, 461, 265]}, "c": {"300 K": [714, 516, 322, 154], "600 K": [802, 603, 406, 211], "900 K": [838, 640, 441, 244]}}, "conductivity_over_relaxation_time_1e18_per_ohm_m_s": {"300 K": [0.0059, 0.059, 0.59, 5.2], "600 K": [0.0045, 0.045, 0.44, 4.2], "900 K": [0.0035, 0.035, 0.35, 3.4]}, "conductivity_over_relaxation_time_by_axis_1e18_per_ohm_m_s": {"a": {"300 K": [0.0052, 0.052, 0.51, 4.3], "600 K": [0.0038, 0.038, 0.38, 3.5], "900 K": [0.0031, 0.031, 0.31, 3.0]}, "c": {"300 K": [0.0075, 0.075, 0.74, 7.0], "600 K": [0.0058, 0.058, 0.57, 5.4], "900 K": [0.0044, 0.044, 0.43, 4.1]}}, "fermi_level_below_the_valence_band_top_eV": {"300 K": [-0.14, -0.08, -0.02, 0.06], "600 K": [-0.36, -0.24, -0.12, 0.01], "900 K": [-0.6, -0.42, -0.24, -0.05]}, "conductivity_mass_in_electron_masses": {"300 K": [4.7, 4.8, 4.8, 5.4], "600 K": [6.3, 6.3, 6.3, 6.8], "900 K": [8.0, 8.0, 8.0, 8.4]}, "seebeck_mass_in_electron_masses": {"300 K": [5.1, 5.2, 5.3, 6.0], "600 K": [5.7, 5.7, 5.7, 5.7], "900 K": [5.2, 5.2, 5.2, 5.1]}, "highest_power_factor_over_relaxation_time_1e10_W_per_m_K2_s": {"300 K": 12, "600 K": 20, "900 K": 22}, "doping_at_that_power_factor_per_cm3": {"300 K": 1e+21, "600 K": 1e+21, "900 K": 1e+21}, "seebeck_coefficient_at_that_power_factor_microvolt_per_K": {"300 K": 148, "600 K": 220, "900 K": 256}, "gap_of_these_bands_eV": 2.09}, "ground_state": {"method": "r²SCAN", "program": "dft", "energy_above_hull_meV_per_atom": 60, "magnetic_order": "none"}, "notes_on_the_results": {"notes": ["The bands have a gap of 2.09 eV, against a gap of 2.13 eV without spin–orbit coupling.", "Within 0.3 eV of their top, the valence bands have maxima at a point near k = (0.33, 0.33, 0.06) (2 valleys, in one spin–orbit branch), at a point near k = (0.33, 0.33, 0.06) (2 valleys, in one spin–orbit branch, 0.07 eV lower), at a point near k = (0.33, 0.33, 0.28) (2 valleys, in one spin–orbit branch, 0.16 eV lower) and at a point near k = (0.33, 0.33, 0.25) (2 valleys, in one spin–orbit branch, 0.19 eV lower). Here k is in the reciprocal axes of the conventional cell. Valleys with a barrier of under 15 meV between them count as one. Where the coupling parts the spins, a valley that is named for a point may lie beside it.", "The highest power factor is sought among the dopings of 10¹⁷ to 10²¹ per cm³ that give the coefficient the carriers' own sign, and leave the Fermi level within 0.5 eV of the gap. At 300, 600 and 900 K it is still rising at one of those limits."]}, "run_times": {"this_property": ["r²SCAN+SOC single point with band energies, 2 runs (9 atoms, 96 k-points): 9 s (bands at 32 k-points) and 22 s (bands at 65 k-points) on 16 vCPUs.", "BoltzTraP2, band interpolation and Boltzmann transport (9 atoms, 16 bands, 65 irreducible k-points): 8 s on 4 vCPUs (Intel Xeon).", "BoltzTraP2, band interpolation and search for valleys (9 atoms, 16 bands, 65 irreducible k-points): 2 s on 4 vCPUs (Intel Xeon).", "Together these used 8.9 vCPU-minutes."]}}